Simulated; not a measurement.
{"formula": "CuPS4", "space_group": "C2/c", "property": "effective masses", "method": {"name": "r²SCAN+rVV10 without spin–orbit coupling or phonons, as the bare bands' conductivity masses, averaged over each edge's carriers at 300 K", "program": "The DFT code and BoltzTraP2 26.3.1"}, "notes": ["A carrier's mass is the harmonic mean over directions.", "The distance to the next band is the least at one k-point, among the states within 0.1 eV of the edge.", "Coordinates of k are in the reciprocal axes of the conventional cell.", "The remaining notes are on the crystal's structure and ground state.", "r²SCAN+rVV10 puts Cu's and Ag's filled d levels too high, so such a compound's gap is typically 0.6 to 1.1 eV too narrow, and can close."], "caution": "Some of these results are doubtful; see the notes after them.", "values": {"electron_mass_mₑ": 1.6, "electron_masses_by_direction_mₑ": {"along a": 0.85, "along b": 1.7, "normal to the ab plane": 6.3}, "electron_density_of_states_mass_mₑ": 4.1, "effective_density_of_conduction_states_at_300_K_per_cm3": 2.1e+20, "conduction_bottom_at": "Γ", "distance_to_the_next_conduction_band_eV": 0.0, "hole_mass_mₑ": 2.8, "hole_masses_by_direction_mₑ": {"at 7° from c": 1.6, "along b": 2.9, "at 7° from the normal to the bc plane": 9.0}, "hole_density_of_states_mass_mₑ": 4.4, "effective_density_of_valence_states_at_300_K_per_cm3": 2.3e+20, "valence_top_at": "near k = (0.7, 0, −0.55)", "distance_to_the_next_valence_band_eV": 0.0}, "structure": {"cell": {"a": 12.118, "b": 8.934, "c": 5.573, "beta": 106.93}, "sites": [["Cu", "4c", 0.25, 0.25, 0], ["P", "4e", 0, 0.7483, 0.25], ["S", "8f", 0.0986, 0.3687, 0.0508], ["S", "8f", 0.1305, 0.1342, 0.6752]], "relaxed_in": "r²SCAN+rVV10", "starting_structure": "a calculated one from the Alexandria database"}, "ground_state": {"method": "r²SCAN+rVV10", "program": "dft", "energy_above_hull_meV_per_atom": 51, "magnetic_order": "none"}, "notes_on_the_results": {"notes": ["HSE06 puts the valence top near k = (0.48, 0.02, −0.4), so the holes' masses may differ from these.", "The gap of these bands, 0.96 eV, is well under HSE06's with spin–orbit coupling, 1.71, so their edges may be other states than the real ones, or have other shapes.", "The interpolation failed our checks on a uniform k-mesh of 200 points, so these masses are from one of 539, with any finer points near the band edges.", "The remaining notes are on the crystal's structure and ground state.", "The crystal's relaxation began in space group P-1 with 12 atoms in the primitive cell, and ended within 0.03 Å of the higher symmetry of space group C2/c.", "Learned potentials relaxed some other structures of this formula and put them higher, and DFT didn't calculate them, so one may still be lower."], "on_the_method": {"known_error": "These bands' gap is far from HSE06's, which our tests don't cover, and a light band's mass can then be off by a factor of two or more."}}, "run_times": {"this_property": ["r²SCAN+rVV10 single point with band energies, 12 runs (12 atoms, 80 k-points): from 7 s (bands at 2 k-points) to 23 s (bands at 792 k-points) on 16 vCPUs (AMD EPYC), summing to 3.1 min.", "BoltzTraP2, band interpolation and Boltzmann transport (12 atoms, 6 bands, 645 irreducible k-points): 11 s on 4 vCPUs (AMD EPYC).", "BoltzTraP2, band interpolation and Boltzmann transport (12 atoms, 6 bands, 1,792 irreducible k-points): 34 s on 32 vCPUs (AMD EPYC).", "Together these used 68 vCPU-minutes."]}}